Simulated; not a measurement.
{"formula": "MnSi(BO3)2", "space_group": "R-3", "property": "Bader charges", "method": {"name": "r²SCAN+U (U = 1.7 eV on Mn), with Bader's analysis of the density", "program": "our DFT code", "known_error": "In our tests on over 100 crystals, our DFT code's and VASP's mean charges of an element differed by 0.01 e in the median, and by about 0.3 e at most, in perchlorates, where our DFT code's match a calculation with all the electrons."}, "notes": ["A Bader charge is not an oxidation state: in a salt it's usually smaller, and in an alloy it also counts how the atoms share the space.", "Our own script averages the atoms' charges, and gives any maximum of the density on a bond between two like atoms of a non-metal or metalloid to those atoms.", "The remaining notes are on the crystal's structure and ground state.", "In our tests on oxides of divalent Mn or Ni, the gap in r²SCAN with a U was mostly too narrow, by up to 1.8 eV.", "r²SCAN+U can choose the wrong magnetic order, or give one to a crystal that really has none."], "structure": {"cell": {"a": 4.546, "c": 14.534}, "sites": [["Mn", "3a", 0, 0, 0], ["Si", "3b", 0, 0, 0.5], ["B", "6c", 0, 0, 0.2357], ["O", "18f", 0.0106, 0.3901, 0.9053]], "relaxed_in": "r²SCAN+U (U = 1.7 eV on Mn)", "starting_structure": "a calculated one from the Open Quantum Materials Database"}, "values": {"mean_charges_e": {"Mn": 1.6, "Si": 3.35, "B": 2.43, "O": -1.64}, "mean_basin_volumes_Å3": {"Mn": 9.9, "Si": 2.5, "B": 1.4, "O": 11.9}}, "ground_state": {"method": "r²SCAN+U", "program": "our DFT code", "energy_above_hull_meV_per_atom": 59, "magnetic_order": "antiferromagnetic"}, "run_times": {"this_property": ["Our DFT code, r²SCAN+U single point with Bader charges (20 atoms, 256 k-points, spin-polarised): 30 s on 16 vCPUs (AMD EPYC)."]}}